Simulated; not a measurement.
{"formula": "LaAgOTe", "space_group": "P4/nmm", "property": "point defect", "of": {"defect": "Ag on La's site"}, "method": {"name": "r²SCAN supercell at one k-point, searched from several starting structures in PBEsol, corrected for its size, and set against HSE06's band edges", "program": "VASP 6.6.1, with our DFT code for the band edges and the permittivity, and pydefect 0.10.1 for the correction"}, "notes": ["Charges from 0 to −4 were calculated, in a supercell of 48 atoms whose images lie 9.5 Å apart. There, at one mean-value k-point, away from Γ, VASP relaxed 17 defect structures with PBEsol, and then, with r²SCAN, the best at each charge that the defect held. A relaxation stops, often at its first step in the second functional, once it is predicted to gain under 4 meV more in the first or 8 meV in the second, and that gain is counted. One that runs out of steps may have up to 50 meV left. The size correction (after Kumagai and Oba) uses a static permittivity of 17 to 21 by axis.", "The band edges are HSE06's, by our DFT code, 2.4 eV apart. Aligned by the mean electrostatic potential, HSE06's valence-band top lies 0.30 eV below r²SCAN's, and its conduction-band bottom 0.08 eV above r²SCAN's, whose gap is 2.01 eV with the supercell's settings. These values leave out spin–orbit coupling, which narrows the ground state's gap by 0.23 eV. Unless it is said below, a deep level stays put while those edges move, so its depth changes by that edge's shift.", "Only the nearest neighbours are listed, so longer bonds may be left out.", "The remaining notes are on the crystal's structure and ground state.", "r²SCAN puts Cu's and Ag's filled d levels too high, so such a compound's gap is typically 0.6 to 1.1 eV too narrow, and can close.", "With spin–orbit coupling a gap in r²SCAN is usually too narrow, so it needn't be nearer the real one than the gap without."], "caution": "Some of these results are doubtful; see the notes after them.", "structure": {"origin_choice": 2, "cell": {"a": 4.236, "c": 9.983}, "sites": [["Ag", "2a", 0.75, 0.25, 0], ["La", "2c", 0.25, 0.25, 0.3838], ["O", "2b", 0.75, 0.25, 0.5], ["Te", "2c", 0.25, 0.25, 0.802]], "relaxed_in": "r²SCAN", "starting_structure": "a calculated one, made by putting other elements into a structure from the Materials Project or the Crystallography Open Database and relaxing it with the learned potential PET-OMat"}, "values": {"stable_charges": null, "transition_levels": null, "formation_energy_with_fermi_level_at_valence_band_top_eV": null, "formation_energy_with_fermi_level_in_mid_gap_eV": null}, "ground_state": {"method": "r²SCAN", "program": "our DFT code", "energy_above_hull_meV_per_atom": 0, "magnetic_order": "none"}, "notes_on_the_results": {"notes": ["The defect's levels aren't settled, since at a charge of −4 the whole cell rearranged. Started from the same rearrangement, the perfect supercell gains nothing that matters in PBEsol, so the rearrangement is the defect's own, and reaches too far for this cell.", "The study goes on without counting those runs of the defect, so none of the numbers below is settled. As the Fermi level rises through the gap, the defect's charge goes from 0 to −1, then −2. (0/−1) isn't settled: at a charge of 0, a further hole may well be held like the one before it, but this method can't show by how much. (−1/−2) isn't settled: at a charge of −1, its hole might trap itself in so polar a crystal, and no distortion that would trap it was calculated. It isn't known whether the defect can turn positive.", "At a charge of −2, it has 4 Ag at 2.92 to 2.96 Å and 4 Te at 2.98 to 3.02 Å, where La had 4 O at 2.41 Å (of which 4 O are now 3.95 to 3.99 Å away), and lies 1.9 Å off the site.", "Formation energy, not settled: 0.07 eV with the Fermi level in mid-gap (2.34 eV or less at the valence-band top and −2.33 eV at the conduction-band bottom), under the conditions of growth that favour the defect most, with chemical potentials, counted from the elements at 0 K, of −0.15 eV for Ag and −6.23 eV for La, in equilibrium with elemental Te, solid Ag₂Te from our own calculations and solid La₆TeO₁₂ (structure by analogy). Under the conditions that favour it least, it costs 1.91 eV more. Where the energy is below zero, the defect would form until it had moved the Fermi level.", "At a charge of −4 at least one starting structure didn't settle, or rearranged the whole cell, and is left out. Where Ag has a partly filled d or f shell, its levels are less sure, since r²SCAN misplaces such a shell. Much of the conduction-band bottom lies on La, whose 4f levels r²SCAN misplaces, so the defect's levels are less sure than usual. Not every starting structure settled in the search for a distortion that traps a hole at a charge of −4, so a lower state at a charge of −3 may have been missed.", "These further numbers aren't settled. Another state at a charge of −4 isn't counted, since the whole cell rearranged. If it is counted, then by r²SCAN's own states, at 0, −2, −3 and −4, the uncounted state at a charge of −4 misses being stable by 0.00 eV. With a calculated band mass of 0.71 free-electron masses, a hydrogen-like model would bind the hole at a charge of −1 by roughly 0.1 eV."], "on_the_method": {"known_error": "This sort of defect wasn't checked systematically, but donors' levels deeper than 0.1 eV were 0.4 eV from measured ones on average, and anion vacancies' 0.6 eV; formation energies were 0.5 eV off for Schottky and Frenkel pairs, nearly all in halides, and a like calculation of neutral oxygen vacancies was 0.8 eV off."}}, "run_times": {"this_property": ["Our DFT code, r²SCAN single point (8 atoms, 64 k-points): 4 s on 4 vCPUs (AMD EPYC).", "Our DFT code, HSE06 single point with band energies (8 atoms, 64 k-points, bands at 2 k-points): 66 s on 16 vCPUs (Intel Xeon).", "Our DFT code, r²SCAN single point with band energies (8 atoms, 147 k-points, bands at 4 k-points): 6 s on 4 vCPUs (AMD EPYC).", "Our DFT code, r²SCAN DFPT Γ-point phonons, permittivity and Born charges with their ground state (8 atoms, 100 k-points, further k-points of its own for the field's response): 32 s on 16 vCPUs (AMD EPYC).", "pydefect, finite-size charge corrections, 18 runs: 2 to 4 s each on 4 vCPUs, summing to 54 s.", "Its runs, timed or not, include those on the perfect crystal, and any on an element, but not those behind its hull of competing phases."]}}